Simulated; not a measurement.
{"formula": "Hf3PtAl3Ge2", "space_group": "P-62m", "property": "optical response and colour of a metal", "method": {"name": "r²SCAN", "program": "dft", "known_error": "In our tests on 21 metals, its reflectance near 633 nm missed the measured one by 4 percentage points in the median, but by 19 to 28 in copper, TiN and AuAl₂, and in an earlier test by 38 in VN."}, "notes": ["The spectrum is that of independent particles, without local fields or spin–orbit coupling. The free electrons' damping isn't calculated, but taken as 0.1 eV. The transitions between bands are smeared by 0.1 eV, and their lifetimes, which would smooth peaks and dips, are left out.", "A reflectance is a flat surface's at normal incidence, and the colour is that of its mirror reflection in daylight. They and ε are means over polarisations. The film is free-standing and has that mean ε, and the sunlight is AM1.5G. The sphere is far smaller than the wavelength, and a value for a range is a mean over photon energy. The dip is the lowest clear local minimum from 390 to 750 nm, and its place is only rough.", "The lowest plasmon is taken as the first energy at which ε₁ rises through zero with an ε₂ under 2, or under 5 if that zero is sharp. The strongest peak of energy loss can lie far higher. Over 8 eV ε₁ often grazes zero, so the plasmon can be many eV wide, and another zero could have counted. Its energy hasn't been tested against measurement."], "structure": {"cell": {"a": 6.796, "c": 3.865}, "sites": [["Hf", "3f", 0.4038, 0, 0], ["Pt", "1a", 0, 0, 0], ["Al", "3g", 0.7548, 0, 0.5], ["Ge", "2d", "1/3", "2/3", 0.5]], "relaxed_in": "r²SCAN", "starting_structure": "a calculated one from the Alexandria database"}, "values": {"unscreened_plasma_energy_of_free_electrons_eV": 3.14, "least_unscreened_plasma_energy_over_polarisations_eV": 2.29, "polarisation_of_plasmon_and_onset": "across c", "lowest_plasmon_eV": 18.29, "interband_onset_eV": null, "reflectance_percent": {"450 nm": 45, "550 nm": 55, "633 nm": 53, "650 nm": 53}, "permittivity_at_633_nm": {"ε1": 7.0, "ε2": 24}, "dip_in_reflectance": {"wavelength_nm": 470, "reflectance_percent": 43}, "interband_ε2": {"0.5 eV": 53, "0.75 eV": 31, "1 eV": 36, "1.25 eV": 26, "1.5 eV": 21, "2 eV": 24, "3 eV": 18, "5 eV": 12}, "colour_CIELAB": {"L*": 78, "a*": -3, "b*": 9, "C*": 9}, "sunlight_absorbed_by_an_opaque_piece_percent": 46, "daylight_through_a_10_nm_film_percent": 20, "width_of_hyperbolic_range_eV": 0.0, "absorption_of_a_small_sphere_in_water_um2_per_um3": {"400 to 700 nm": 11, "700 to 1350 nm": 4.7}, "mean_interband_ε2_from_800_to_2500_nm": 31}, "ground_state": {"method": "r²SCAN", "program": "dft", "energy_above_hull_meV_per_atom": 93, "magnetic_order": "none"}, "notes_on_the_results": {"notes": ["The free electrons' plasma energy is 3.14 eV (3.5 across c and 2.3 along c). The plasmon is given for light polarised across c, where the crystal conducts best. That polarisation's ε₁ first rises through zero at 0.81 eV, but with an ε₂ of 39 that is too damped to count as a plasmon. The lowest zero that is sharp, or has little loss, is the plasmon at 18.29 eV.", "Up to 8 eV, the mean ε₂ of the transitions between bands has a local peak of 20 at 3.4 eV. For light polarised across c, the ε₂ of the transitions between bands is already over 1 at 0.3 eV, the lowest energy that is looked at, so no onset is given. A clear window, in which it stays under 1 just above the plasmon, is looked for only where the plasmon lies under 5 eV.", "At 633 nm, depending on the polarisation, it reflects 54% across c and 51% along c, a contrast of 4 points by the unrounded values.", "Between 0.5 and 5 eV, a small sphere of it in water absorbs with its most prominent peak at 2.52 eV, where its cross-section for each volume is 16 μm² per μm³ and ε is −0.01 + 15i for the polarisation that absorbs most. By 5 eV that cross-section has risen further, to 44. The sphere's plasmon needs ε₁ near −3.5 and a small ε₂.", "From 3.65 eV to 3.99 eV, ε₁ is negative for one polarisation and positive for another, and that is the widest of several such stretches. But to count as hyperbolic it has to be larger in size than ε₂ in both, and no such range is 0.05 eV wide. Within that stretch it comes nearest at 3.84 eV, where ε is 1.4 + 14i across c and −2.9 + 16i along c."]}, "run_times": {"this_property": ["r²SCAN single point with independent-particle optics (9 atoms, 539 k-points, 135 bands, k·p interpolation between the k-points): 2.3 min on 4 vCPUs (Intel Xeon)."]}}